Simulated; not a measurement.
{"formula": "C26H20N2O4S4", "space_group": "P-1", "property": "electric field gradients and quadrupole couplings", "method": {"name": "r²SCAN+rVV10", "program": "dft", "known_error": "In our tests on 74 crystals, 83 quadrupole couplings of various elements lay typically 10% from the measured ones, and within 25% four times in five, though small ones can be far off."}, "notes": ["The gradients are for atoms at rest. Vzz is the tensor's principal value of largest size. A coupling is the size of eQVzz/h, for the isotope's tabulated quadrupole moment Q (Stone, IAEA, INDC(NDS)-0833, 2021). A site's number counts its element's sites in the structure's order.", "Our tests had no ²H, and no ¹⁴N in a molecule. Where water or a CH₃, NH₃ or NH₄ group turns, a measured coupling is an average, and can be far smaller."], "caution": "Some of these results are doubtful; see the notes after them.", "structure": {"cell": {"a": 4.848, "b": 5.418, "c": 22.508, "alpha": 83.82, "beta": 91.99, "gamma": 81.71}, "sites": [["C", "2i", -0.0661, 0.225, 0.2286], ["C", "2i", 0.0105, 0.2833, 0.5734], ["C", "2i", 0.0587, 0.471, 0.5299], ["C", "2i", 0.1148, 0.6925, 0.9305], ["C", "2i", 0.1649, 0.2786, 0.6274], ["C", "2i", 0.0707, 0.5811, 0.1783], ["C", "2i", 0.2758, 0.6362, 0.8752], ["C", "2i", 0.1419, 0.3137, 0.2662], ["C", "2i", 0.2935, 0.8086, 0.9736], ["C", "2i", 0.2248, 0.5259, 0.2377], ["C", "2i", 0.3344, 0.4642, 0.6261], ["C", "2i", 0.5181, 0.5126, 0.6732], ["C", "2i", 0.4186, 0.6285, 0.2711], ["H", "2i", 0.0756, 0.177, 0.0834], ["H", "2i", -0.0527, 0.481, 0.0485], ["H", "2i", 0.1347, 0.8459, 0.434], ["H", "2i", 0.1523, 0.1494, 0.6671], ["H", "2i", 0.2001, 0.8217, 1.0168], ["H", "2i", 0.4289, 0.4662, 0.8853], ["H", "2i", 0.3868, 0.7921, 0.8605], ["H", "2i", 0.5016, 0.699, 0.9817], ["H", "2i", 0.3194, 0.9977, 0.9546], ["H", "2i", 0.4886, 0.2064, 0.7432], ["O", "2i", 0.194, 0.9511, 0.7616], ["O", "2i", 0.081, 0.7494, 0.1388], ["N", "2i", 0.097, 0.6074, 0.824], ["S", "2i", 0.2997, 0.6435, 0.5571], ["S", "2i", 0.3008, 0.2312, 0.3352]], "relaxed_in": "r²SCAN+rVV10", "starting_structure": "a measured one from the Crystallography Open Database"}, "values": {"sites": {"C1": {"Vzz_1e21_V_per_m2": 3.05, "asymmetry": 0.59}, "C2": {"Vzz_1e21_V_per_m2": 1.93, "asymmetry": 0.29}, "C3": {"Vzz_1e21_V_per_m2": -2.03, "asymmetry": 0.47}, "C4": {"Vzz_1e21_V_per_m2": 0.9, "asymmetry": 0.89}, "C5": {"Vzz_1e21_V_per_m2": 2.32, "asymmetry": 0.43}, "C6": {"Vzz_1e21_V_per_m2": 3.2, "asymmetry": 0.63}, "C7": {"Vzz_1e21_V_per_m2": 3.58, "asymmetry": 0.19}, "C8": {"Vzz_1e21_V_per_m2": -1.99, "asymmetry": 0.53}, "C9": {"Vzz_1e21_V_per_m2": 0.6, "asymmetry": 0.23}, "C10": {"Vzz_1e21_V_per_m2": 2.09, "asymmetry": 0.42}, "C11": {"Vzz_1e21_V_per_m2": -1.8, "asymmetry": 0.59}, "C12": {"Vzz_1e21_V_per_m2": -2.07, "asymmetry": 0.31}, "C13": {"Vzz_1e21_V_per_m2": 2.16, "asymmetry": 0.61}, "H1": {"Vzz_1e21_V_per_m2": 2.73, "asymmetry": 0.04, "isotope": "2H", "quadrupole_coupling_size_MHz": 0.189, "highest_NQR_line_MHz": 0.143}, "H2": {"Vzz_1e21_V_per_m2": 2.76, "asymmetry": 0.02, "isotope": "2H", "quadrupole_coupling_size_MHz": 0.191, "highest_NQR_line_MHz": 0.144}, "H3": {"Vzz_1e21_V_per_m2": 2.91, "asymmetry": 0.08, "isotope": "2H", "quadrupole_coupling_size_MHz": 0.201, "highest_NQR_line_MHz": 0.155}, "H4": {"Vzz_1e21_V_per_m2": 2.74, "asymmetry": 0.08, "isotope": "2H", "quadrupole_coupling_size_MHz": 0.19, "highest_NQR_line_MHz": 0.146}, "H5": {"Vzz_1e21_V_per_m2": 2.78, "asymmetry": 0.02, "isotope": "2H", "quadrupole_coupling_size_MHz": 0.192, "highest_NQR_line_MHz": 0.145}, "H6": {"Vzz_1e21_V_per_m2": 2.66, "asymmetry": 0.07, "isotope": "2H", "quadrupole_coupling_size_MHz": 0.183, "highest_NQR_line_MHz": 0.141}, "H7": {"Vzz_1e21_V_per_m2": 2.65, "asymmetry": 0.07, "isotope": "2H", "quadrupole_coupling_size_MHz": 0.183, "highest_NQR_line_MHz": 0.141}, "H8": {"Vzz_1e21_V_per_m2": 2.8, "asymmetry": 0.03, "isotope": "2H", "quadrupole_coupling_size_MHz": 0.193, "highest_NQR_line_MHz": 0.146}, "H9": {"Vzz_1e21_V_per_m2": 2.79, "asymmetry": 0.02, "isotope": "2H", "quadrupole_coupling_size_MHz": 0.193, "highest_NQR_line_MHz": 0.146}, "H10": {"Vzz_1e21_V_per_m2": 2.77, "asymmetry": 0.06, "isotope": "2H", "quadrupole_coupling_size_MHz": 0.191, "highest_NQR_line_MHz": 0.146}, "O1": {"Vzz_1e21_V_per_m2": -15.2, "asymmetry": 0.07, "isotope": "17O", "quadrupole_coupling_size_MHz": 9.41, "highest_NQR_line_MHz": 2.82}, "O2": {"Vzz_1e21_V_per_m2": -16.0, "asymmetry": 0.1, "isotope": "17O", "quadrupole_coupling_size_MHz": 9.91, "highest_NQR_line_MHz": 2.97}, "N": {"Vzz_1e21_V_per_m2": -7.46, "asymmetry": 0.04, "Vzz_axis": "at 89° to its shortest bond (to C)", "isotope": "14N", "quadrupole_coupling_size_MHz": 3.69, "highest_NQR_line_MHz": 2.8}, "S1": {"Vzz_1e21_V_per_m2": 17.2, "asymmetry": 0.72, "isotope": "33S", "quadrupole_coupling_size_MHz": 28.8, "highest_NQR_line_MHz": 15.6}, "S2": {"Vzz_1e21_V_per_m2": 17.0, "asymmetry": 0.6, "isotope": "33S", "quadrupole_coupling_size_MHz": 28.5, "highest_NQR_line_MHz": 15.1}}}, "ground_state": {"method": "r²SCAN+rVV10", "program": "dft", "energy_above_hull_meV_per_atom": 207, "magnetic_order": "none"}, "notes_on_the_results": {"notes": ["By Löwdin's projections, N's p orbital along the axis of Vzz holds 1.56 electrons, and the two across it 1.19 each on average. These counts move charge from anions to cations, so they compare only between sites with like neighbours, and to about 0.03 electron. In our tests such counts followed large changes of a gradient, but not always those of about 10%.", "Where the asymmetry is near 1, Vzz's sign and axis say little.", "The remaining notes are on the crystal's structure and ground state.", "The crystal's relaxation moved far from the starting structure.", "Its volume ends 10% smaller and its cell's a ends 8% shorter than in the measured structure from which it began. The calculation leaves out thermal and zero-point expansion.", "In our tests on crystals of molecules, so narrow a gap in r²SCAN+rVV10 was typically 25 to 40% narrower than HSE06's, which may itself be too narrow."]}, "run_times": {"this_property": ["r²SCAN+rVV10 single point with electric field gradients (56 atoms, 72 k-points): 27 s on 16 vCPUs (AMD EPYC).", "r²SCAN+rVV10 single point (56 atoms, 72 k-points): 39 s on 16 vCPUs (AMD EPYC).", "Together these used 18 vCPU-minutes."]}}